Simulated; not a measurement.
{"formula": "SrMnAs2", "space_group": "P4/nmm", "property": "magnetocrystalline anisotropy and orbital moments", "method": {"name": "r²SCAN with spin–orbit coupling, in the projected form, by second variation, summed by tetrahedra", "program": "dft", "known_error": "On 20 ferromagnetic metals in our tests, given their measured structures and orders, it had the measured easy direction for 16 and the anisotropy constant within a factor of two for 10, but another order can reverse its sign. r²SCAN has no unique form for spins that can tilt. On 60 random magnets with small cells, in the DFT code but with smearing, older PAW data and coarser k-meshes, the spin–orbit part in its multicollinear form, which we trust less, differed from the projected form's by a median of 21%, and had the other sign for 6. In the projected form, second variation came within 10% of self-consistent runs for 56 of the 58 of those that had both."}, "notes": ["In the calculated order, spins are opposed in all of the Mn–Mn pairs at 2.87 Å and in none at 4.06 Å. The real crystal's pattern can be another.", "The anisotropy is for 0 K, and includes the dipolar energy. We haven't tested the orbital moments against measurements.", "An element's sites are numbered as they come in the structure.", "The remaining notes are on the crystal's structure and ground state.", "r²SCAN can give a metal moments that are too large, or that the real one lacks, and can choose the wrong order."], "caution": "The crystal's structure or ground state is in some doubt; see the notes after the results.", "values": {"anisotropy_constant_MJ_per_m3": 0.3, "anisotropy_energy_meV_per_magnetic_atom": 0.18, "easy_axis": "c", "direction_is_clear_of_the_k_point_error": true, "orbital_moments_μB": {"spins along c": {"Mn": 0.018, "As1": 0.001}, "spins along a": {"Mn": 0.015, "As1": 0.002}}}, "structure": {"origin_choice": 2, "cell": {"a": 4.062, "c": 11.234}, "sites": [["Sr", "2c", 0.25, 0.25, 0.2795], ["Mn", "2a", 0.75, 0.25, 0], ["As", "2b", 0.75, 0.25, 0.5], ["As", "2c", 0.25, 0.25, 0.8637]], "relaxed_in": "r²SCAN", "starting_structure": "a calculated one from the Alexandria database"}, "ground_state": {"method": "r²SCAN", "program": "dft", "energy_above_hull_meV_per_atom": 35, "magnetic_order": "antiferromagnetic"}, "notes_on_the_results": {"notes": ["Spin–orbit coupling is added to the collinear state by second variation. In r²SCAN the spin moments within atomic spheres are Mn ±3.89, As1 ±0.05 μB.", "The easy axis is c. Spins at right angles to it, along a, cost 0.176 meV per magnetic atom more, so K = 0.304 MJ/m³, to within about 0.004 from the k-points and how they are summed.", "In meV per magnetic atom, the energy along a less that along c is made of +0.107 from spin–orbit coupling in second variation with smearing, −0.004 from removing the smearing and +0.073 from the dipolar fields between the atoms (without a sample's shape). Half the change in each element's spin–orbit energy is Sr +0.002, Mn +0.064, As +0.041. That splits what two elements cause together equally between them, and would add up to the first part if second order were exact.", "Orbital moments are means over a site's atoms, projected on orthogonalised (Löwdin) atomic orbitals, in second variation, and positive where parallel to the atom's spin.", "The dipolar part is summed over the spin density of the run without spin–orbit coupling. It leaves out each atom's field on itself, taking an atom to be all the points that lie nearest to it. With touching spheres as the atoms, it would be +0.075 meV per magnetic atom, in place of +0.073.", "In its projected form, r²SCAN sees the spin density only along the direction that is being tested, so a tilt of the spins away from that direction has no exchange field.", "The finest k-mesh has 1,600 points. The directions' energies are summed on it by tetrahedra, which have no smearing but converge more slowly with the k-mesh. The density, the spin and orbital moments and the elements' shares have a Gaussian smearing of 0.1 eV. The PAW data and the cutoff, of 528 eV, are the defaults of the DFT code.", "The remaining notes are on the crystal's structure and ground state.", "The crystal lies 35 meV per atom above another structure of this formula, one from our own calculations in space group Imm2."]}, "run_times": {"this_property": ["r²SCAN single point (8 atoms, 200 k-points, spin-polarised): 2.8 min on 4 vCPUs (Intel Xeon).", "NumPy and SciPy, dipolar sum over the spin density: 14 s on 4 vCPUs (Intel Xeon).", "r²SCAN single point with force-theorem magnetic anisotropy, continued from the converged state (8 atoms, 200 k-points, 1,600-point k-mesh for the non-self-consistent bands, spin-polarised): 16 min on 4 vCPUs (Intel Xeon).", "Together these used 76 vCPU-minutes."]}}